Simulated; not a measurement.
{"formula": "Zr4NbAl3", "space_group": "C2/m", "property": "orbital make-up of the electronic states", "method": {"name": "r²SCAN, with Löwdin's projections of the states", "program": "our DFT code", "known_error": "In our tests on 61 crystals, our DFT code and VASP agreed within 0.05 eV on a centre and 1 point on a share nine times in ten, but another choice of orbitals often changes a share by 10 to 60% of itself, and typically moves a centre by 0.1 eV, or by 0.3 for an early metal's d and 0.7 for a metal's p."}, "notes": ["Our DFT code projects the states on free atoms' orbitals, made orthogonal by Löwdin's method, and our own script averages over energy, so counts and shares are approximate.", "A shell's centre is the mean energy of the middle 80% of its filled states, over all its element's atoms, and its marks are the means around their 10% and 90% points. Its count includes its share of the bonds, so a formally empty shell has one too.", "Energies are from the Fermi level, and states are counted down to −17 eV. A shell may have gaps between its marks, so its centre is a mean and needn't be a level. Weight in a distant band can pull a mark far out, and the centre too.", "Densities of states are of both spins, and are converged to about 5%, except beside narrow peaks and in dips. Those at the Fermi level are averaged over about 0.1 eV, so beside a steep edge they take in its tail.", "The rest of the states lies in shells that aren't named, such as most elements' outer s, or in no orbital, as between the atoms. Most metals' empty p shells aren't projected on, so their neighbours' counts and shares take in part of that weight."], "caution": "The crystal's structure or ground state is in some doubt; see the notes after the results.", "structure": {"cell": {"a": 15.481, "b": 5.294, "c": 10.932, "beta": 134.66}, "sites": [["Zr", "4g", 0, 0.2507, 0], ["Zr", "4i", 0.078, 0, 0.358], ["Zr", "4i", 0.2804, 0, 0.3536], ["Zr", "4i", 0.4173, 0, 0.1965], ["Nb", "4i", 0.2126, 0, 0.7884], ["Al", "4h", 0, 0.2477, 0.5], ["Al", "4i", 0.1654, 0, 0.9982], ["Al", "4i", 0.3336, 0, 0.6727]], "relaxed_in": "r²SCAN", "starting_structure": "a calculated one from the Alexandria database"}, "values": {"filled_shells": {"Zr 4d": {"electrons_per_atom": 3.1, "centre_eV": -1.48, "lower_mark_eV": -4.0, "upper_mark_eV": -0.4}, "Nb 4d": {"electrons_per_atom": 4.3, "centre_eV": -1.39, "lower_mark_eV": -3.7, "upper_mark_eV": -0.3}, "Al 3p": {"electrons_per_atom": 2.3, "centre_eV": -2.02, "lower_mark_eV": -4.5, "upper_mark_eV": -0.6}}, "states_at_the_fermi_level_per_eV_per_atom": 0.77, "mean_states_per_eV_per_atom_in_ranges_from_the_fermi_level": {"−1.5 to 0 eV": 1.11, "−0.3 to 0 eV": 0.7, "0 to 0.3 eV": 0.84, "0 to 1.5 eV": 0.69}, "shares_at_the_fermi_level_percent": {"Zr 4d": 60, "Nb 4d": 21, "Al 3p": 12, "the rest": 7}, "states_at_the_fermi_level_per_eV_per_atom_of_its_element": {"Zr 4d": 0.92, "Nb 4d": 1.3, "Al 3p": 0.24}}, "ground_state": {"method": "r²SCAN", "program": "our DFT code", "energy_above_hull_meV_per_atom": 80, "magnetic_order": "antiferromagnetic", "kind_of_order_is_decided_in_this_method": false}, "notes_on_the_results": {"notes": ["Within 1.5 eV of the Fermi level the density of states, per eV and atom and averaged over about 0.1 eV, is highest (1.36) at −0.90 eV. It stays above half of that from −2.18 to +0.28 eV, which reaches beyond those 1.5 eV. Within 1.5 eV of the Fermi level it is lowest (0.54) at +1.15 eV.", "The remaining notes are on the crystal's structure and ground state.", "Another structure of this formula, one built by analogy with a form of Zr₄NbGa₃, in space group I4/mcm, lies 61 meV per atom below the crystal.", "The magnetic order is undecided, since the lowest states are too close to rank with confidence. DFT often gives a metal weak moments that the real one lacks, so this one's may not be real."]}, "run_times": {"this_property": ["Our DFT code, r²SCAN single point with density of states (32 atoms, 147 k-points, 845-point k-mesh for the density of states, spin-polarised): 8.4 min on 16 vCPUs (Intel Xeon)."]}}